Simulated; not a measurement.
{"formula": "AgBiCu2F8", "space_group": "I422", "property": "phonon spectrum", "method": {"name": "harmonic phonons by finite displacements in r²SCAN", "program": "The DFT code for the forces and phonopy 4.13 for the dynamical matrices, with our own scripts for the force constants, their interpolation and the sums", "known_error": "In our tests of r²SCAN on magnetic insulators, mostly with a U, the highest optical frequency at Γ, without any longitudinal shift, was typically 1% from the measured one and at worst 35% (17 crystals), and the entropy, which lacks the spins' part, up to 22% too low (4). Those tests had phonopy's usual interpolation, and not this one, which hasn't been tested against measurement. It's least sure for the softest sound waves, which it can make too stiff or too soft, and so for the displacements, above all in layers, chains or molecules."}, "notes": ["The force constants are from frozen waves at 4 distinct wavevectors, on a superlattice that is at least 11 Å across.", "The LO–TO splitting is from Born charges and ε∞ found by perturbation theory with PBEsol+U, on the crystal as relaxed in PBEsol+U, with a U of 7 eV on Cu, so the longitudinal modes and the highest frequency are less sure than the rest.", "The optical frequencies at Γ are without the shift of the longitudinal modes.", "The sums over the modes are given whether or not the crystal survives to each temperature, and leave out anharmonicity, thermal expansion and the spins' part.", "An instability between the calculated wavevectors could be missed, as could a weak one to a uniform strain.", "The Debye temperature is that of a Debye spectrum with the same mean frequency, and can lie far from the usual one, which rests on the sound waves.", "Wavevectors q are in the reciprocal axes of the conventional cell.", "The vibrations are calculated without spin–orbit coupling, which can shift them with such heavy atoms.", "The remaining notes are on the crystal's structure and ground state.", "With spin–orbit coupling a gap in r²SCAN is usually too narrow, so it needn't be nearer the real one than the gap without.", "r²SCAN can choose the wrong magnetic order, or give one to a crystal that really has none."], "caution": "The crystal's structure or ground state is in some doubt; see the notes after the results.", "structure": {"cell": {"a": 5.546, "c": 10.474}, "sites": [["Ag", "2a", 0, 0, 0], ["Bi", "2b", 0, 0, 0.5], ["Cu", "4d", 0, 0.5, 0.25], ["F", "16k", 0.1623, 0.3146, 0.625]], "relaxed_in": "r²SCAN", "starting_structure": "a calculated one, made by putting other elements into a structure from the Materials Project or the Crystallography Open Database and relaxing it with the learned potential PET-OMat"}, "values": {"has_imaginary_modes": false, "highest_frequency_cm-1": 550, "optical_frequencies_at_gamma_cm-1": [56, 56, 73, 77, 102, 102, 116, 116, 136, 136, 162, 182, 184, 195, 195, 207, 231, 234, 251, 251, 251, 252, 272, 272, 313, 343, 343, 441, 459, 468, 468, 487, 500], "highest_longitudinal_frequency_at_gamma_cm-1": 532, "frequencies_at_zone_boundary_cm-1": {"q = (0, 0, 1)": [24, 24, 70, 82, 82, 87, 87, 89, 106, 106, 122, 134, 134, 161, 185, 199, 199, 204, 205, 218, 231, 241, 241, 249, 269, 281, 281, 329, 349, 349, 464, 464, 474, 475, 475, 550], "q = (1/2, 1/2, 0)": [30, 61, 64, 64, 70, 88, 95, 96, 105, 106, 122, 133, 134, 143, 196, 203, 208, 216, 223, 224, 229, 236, 246, 251, 261, 280, 297, 306, 325, 410, 456, 458, 462, 470, 478, 517], "q = (1/2, 0, 1/2)": [52, 56, 58, 60, 78, 88, 96, 97, 109, 110, 124, 125, 140, 148, 173, 187, 203, 204, 219, 226, 228, 235, 246, 269, 270, 279, 302, 304, 355, 362, 451, 461, 461, 478, 497, 512]}, "dispersion_cm-1": {"(ζ, 0, 0)": {"ζ = 0": [0, 0, 0, 56, 60, 73, 77, 102, 103, 116, 119, 136, 156, 162, 182, 184, 195, 207, 207, 231, 234, 251, 251, 252, 272, 272, 313, 322, 343, 345, 441, 459, 468, 487, 500, 508], "ζ = 1/2*": [52, 55, 57, 72, 76, 77, 100, 104, 105, 111, 116, 134, 142, 146, 174, 185, 203, 205, 214, 221, 234, 236, 249, 269, 269, 285, 291, 318, 337, 370, 450, 461, 464, 486, 488, 512], "ζ = 1": [24, 24, 70, 82, 82, 87, 87, 89, 106, 106, 122, 134, 134, 161, 185, 199, 199, 204, 205, 218, 231, 241, 241, 249, 269, 281, 281, 329, 349, 349, 464, 464, 474, 475, 475, 550]}, "(ζ, ζ, 0)": {"ζ = 0": [0, 0, 0, 56, 60, 73, 77, 102, 103, 116, 119, 136, 156, 162, 182, 184, 195, 207, 207, 231, 234, 251, 251, 252, 272, 272, 313, 322, 343, 345, 441, 459, 468, 487, 500, 508], "ζ = 1/4*": [38, 43, 58, 66, 72, 76, 79, 102, 108, 111, 119, 136, 141, 150, 172, 194, 207, 208, 213, 227, 240, 243, 252, 252, 260, 286, 294, 316, 335, 377, 448, 457, 465, 484, 488, 513], "ζ = 1/2": [30, 61, 64, 64, 70, 88, 95, 96, 105, 106, 122, 133, 134, 143, 196, 203, 208, 216, 223, 224, 229, 236, 246, 251, 261, 280, 297, 306, 325, 410, 456, 458, 462, 470, 478, 517]}, "(0, 0, ζ)": {"ζ = 0": [0, 0, 0, 56, 56, 73, 77, 102, 102, 116, 116, 136, 136, 182, 184, 194, 195, 195, 207, 234, 251, 251, 251, 252, 252, 272, 272, 313, 343, 343, 459, 468, 468, 487, 500, 532], "ζ = 1/2*": [20, 22, 54, 70, 78, 80, 84, 93, 100, 107, 114, 128, 142, 179, 183, 197, 197, 206, 207, 222, 226, 237, 251, 258, 265, 277, 282, 321, 344, 346, 463, 465, 467, 484, 487, 542], "ζ = 1": [24, 24, 70, 82, 82, 87, 87, 89, 106, 106, 122, 134, 134, 161, 185, 199, 199, 204, 205, 218, 231, 241, 241, 249, 269, 281, 281, 329, 349, 349, 464, 464, 474, 475, 475, 550]}}, "density_of_states": {"bin_width_cm-1": 40, "percent_of_modes": [2, 13, 15, 9, 6, 17, 9, 8, 4, 2, 0, 10, 6, 1]}, "mean_frequency_cm-1": 229, "mean_frequency_by_element_cm-1": {"Ag": 94, "Bi": 108, "Cu": 210, "F": 266}, "debye_temperature_of_the_mean_frequency_K": 440, "widest_gap_cm-1": 31, "branch_groups": [{"branches": 30, "range_cm-1": [0, 410], "kinetic_energy_percent": {"F": 64, "Cu": 16}}, {"branches": 5, "range_cm-1": [441, 500], "kinetic_energy_percent": {"F": 80, "Cu": 19}}, {"branches": 1, "range_cm-1": [507, 550], "kinetic_energy_percent": {"F": 76, "Cu": 24}}], "zero_point_energy_meV_per_atom": 42.6, "vibrational_free_energy_meV_per_atom": {"50 K": 42, "100 K": 39, "200 K": 22, "298 K": -4, "600 K": -124, "1000 K": -341}, "vibrational_entropy_J_per_K_mol_atoms": {"50 K": 3.5, "100 K": 9.9, "200 K": 21.1, "298 K": 29.4, "600 K": 45.7, "1000 K": 58.2}, "isochoric_heat_capacity_J_per_K_mol_atoms": {"50 K": 6.1, "100 K": 12.7, "200 K": 19.4, "298 K": 22.0, "600 K": 24.1, "1000 K": 24.6}, "isochoric_specific_heat_at_298_K_J_per_g_K": 0.443, "mean_on_site_force_constant_N_per_m": {"Ag": 66, "Bi": 193, "Cu": 248, "F": 99}, "rms_displacement_along_one_axis_at_298_K_Å": {"Ag": 0.117, "Bi": 0.089, "Cu": 0.105, "F": 0.146}, "rms_displacement_along_one_axis_at_0_K_Å": {"Ag": 0.045, "Bi": 0.032, "Cu": 0.045, "F": 0.07}, "rms_displacement_by_axis_at_298_K_Å": {"Ag": {"c": 0.133, "perpendicular to c": 0.108}, "Bi": {"c": 0.084, "perpendicular to c": 0.092}, "Cu": {"c": 0.097, "perpendicular to c": 0.109}, "F": {"c": 0.156, "perpendicular to c": 0.14}}}, "ground_state": {"method": "r²SCAN", "program": "dft", "energy_above_hull_meV_per_atom": 1, "magnetic_order": "antiferromagnetic"}, "notes_on_the_results": {"notes": ["For the interpolation, each force constant, apart from the dipoles' part, which is summed by Ewald's method, is shared among its pair's periodic images, with weights that fall as the seventh power of their distance, and the shares are then adjusted to meet Born and Huang's conditions of rotational invariance and zero stress. That leaves the modes at the superlattice's own wavevectors as they were calculated.", "The zone's boundary is listed only where a wave doubles the cell. The softest mode there has 56% of its kinetic energy on F, 29% on Bi and 10% on Ag, and moves the atoms mostly perpendicular to c. F moves furthest.", "The forces are those of its calculated antiferromagnetic order at 0 K.", "The dispersion's lines are in the reciprocal axes of the conventional cell, and run from Γ up to the wave that doubles the primitive cell. A point with * is interpolated, which is least sure for the lowest branches, and can make a real mode imaginary, or an imaginary one real. At ζ = 0 the longitudinal modes have their shift for that direction.", "The remaining notes are on the crystal's structure and ground state.", "Without a U, the gap in r²SCAN of a compound with moments on an open d shell can be several times too narrow."]}, "run_times": {"this_property": ["r²SCAN single point (24 atoms, 64 k-points, spin-polarised): 61 s on 4 vCPUs (AMD EPYC).", "r²SCAN single point, 45 runs (spin-polarised): from 19 s (24 atoms, 64 k-points) to 2.1 min (48 atoms, 32 k-points) on 16 vCPUs (AMD EPYC), summing to 54 min.", "PBEsol+U single point, 4 runs (24 atoms, spin-polarised): from 12 s (16 k-points, light settings) to 25 s (36 k-points) on 4 vCPUs (AMD EPYC), summing to 71 s.", "PBEsol+U search for the lowest filling of the orbitals, 2 runs (24 atoms, 8 k-points, spin-polarised, light settings): 8 to 25 s each on 4 vCPUs (AMD EPYC).", "PBEsol+U relaxation, 2 runs (24 atoms, spin-polarised): 19 s (36 k-points, 7 steps) and 25 s (128 k-points, 2 steps) on 16 vCPUs (AMD EPYC).", "PBEsol+U single point with band energies, 2 runs (24 atoms, 128 k-points, spin-polarised): 18 s (bands at 43 k-points) and 36 s (bands at 34 k-points) on 16 vCPUs (AMD EPYC).", "PBEsol+U DFPT permittivity and Born charges with their ground state (24 atoms, 64 k-points, further k-points of its own for the field's response, spin-polarised): 52 s on 16 vCPUs (AMD EPYC).", "phonopy, phonon spectrum and thermal properties from given force constants (12 atoms): 3 s on 4 vCPUs (AMD EPYC).", "phonopy, phonon spectrum and thermal properties from given force constants (12 atoms): 26 s on 1 vCPU (Intel Xeon).", "phonopy, phonon density of states from given force constants (12 atoms): 10 s on 1 vCPU (Intel Xeon).", "phonopy, phonon dispersion from given force constants (12 atoms): 1 s on 1 vCPU (Intel Xeon).", "Together these used 15 vCPU-hours."]}}